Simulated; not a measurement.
{"formula": "Sr5Sn2P6", "space_group": "Pbam", "property": "band gap", "method": {"name": "HSE06, without phonons or spin–orbit coupling, but for the values that name the coupling", "program": "dft", "known_error": "In our tests on 150 semiconductors to which it gave 1 to 4 eV, HSE06 missed the measured gap by 0.3 eV on average, and was up to about 1 eV too narrow in ionic ones."}, "notes": ["The change that spin–orbit coupling makes to the gap is from HSE06 made self-consistent with it.", "Coordinates of k are in the reciprocal axes of the conventional cell."], "structure": {"cell": {"a": 12.171, "b": 13.851, "c": 4.128}, "sites": [["Sr", "2a", 0, 0, 0], ["Sr", "4g", 0.119, 0.2399, 0], ["Sr", "4g", 0.1266, 0.5698, 0], ["Sn", "4h", 0.2158, 0.8963, 0.5], ["P", "4g", 0.1349, 0.8069, 0], ["P", "4h", 0.0789, 0.3953, 0.5], ["P", "4h", 0.1711, 0.0748, 0.5]], "relaxed_in": "r²SCAN+rVV10", "starting_structure": "a calculated one from the Materials Project"}, "values": {"band_gap_eV": 1.02, "gap_type": "indirect, but nearly direct", "valence_top_at": "zone-boundary point k = (0, 0.5, 0)", "conduction_bottom_at": "Γ", "least_direct_gap_eV": 1.05, "least_direct_gap_at": "Γ", "band_gap_with_spin_orbit_eV": 1.02, "least_direct_gap_with_spin_orbit_eV": 1.05}, "ground_state": {"method": "r²SCAN+rVV10", "program": "dft", "energy_above_hull_meV_per_atom": 0, "band_gap_eV": 0.65, "band_gap_with_spin_orbit_eV": 0.65, "magnetic_order": "none"}, "notes_on_the_results": {"notes": ["At their nearest, the two edges' k-points lie 0.23 Å⁻¹ apart."]}, "run_times": {"this_property": ["HSE06 single point with band energies (26 atoms, 12 k-points, bands at 3 k-points): 29 s on 32 vCPUs (AMD EPYC).", "HSE06 single point with band energies (26 atoms, 6 k-points, bands at 2 k-points): 18 s on 16 vCPUs (AMD EPYC).", "HSE06+SOC single point with band energies (26 atoms, 6 k-points, bands at 2 k-points): 98 s on 32 vCPUs (AMD EPYC).", "Together these used 73 vCPU-minutes."]}}